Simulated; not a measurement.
{"formula": "Fe3Co", "space_group": "C2/m", "property": "orbital make-up of the electronic states", "method": {"name": "r²SCAN, with Löwdin's projections of the states", "program": "our DFT code", "known_error": "In our tests on 61 crystals, our DFT code and VASP agreed within 0.05 eV on a centre and 1 point on a share nine times in ten, but another choice of orbitals often changes a share by 10 to 60% of itself, and typically moves a centre by 0.1 eV, or by 0.3 for an early metal's d and 0.7 for a metal's p."}, "notes": ["Our DFT code projects the states on free atoms' orbitals, made orthogonal by Löwdin's method, and our own script averages over energy, so counts and shares are approximate.", "A shell's centre is the mean energy of the middle 80% of its filled states, over all its element's atoms, and its marks are the means around their 10% and 90% points. Its count includes its share of the bonds, so a formally empty shell has one too.", "Energies are from the Fermi level, and states are counted down to −12 eV. A shell may have gaps between its marks, so its centre is a mean and needn't be a level. Weight in a distant band can pull a mark far out, and the centre too.", "Densities of states are of both spins, and are converged to about 5%, except beside narrow peaks and in dips. Those at the Fermi level are averaged over about 0.1 eV, so beside a steep edge they take in its tail.", "The rest of the states lies in shells that aren't named, such as most elements' outer s, or in no orbital, as between the atoms. Most metals' empty p shells aren't projected on, so their neighbours' counts and shares take in part of that weight.", "The remaining notes are on the crystal's structure and ground state.", "r²SCAN puts the magnetic metals Cr, Fe and Co too low in energy beside many of their compounds, so one that has been made can seem unstable, most of all where that element is among its competing phases.", "r²SCAN can give a metal moments that are too large, or that the real one lacks, and can choose the wrong order."], "caution": "The crystal's structure or ground state is in some doubt; see the notes after the results.", "values": {"filled_shells": {"Fe 3d": {"electrons_per_atom": 6.8, "centre_eV": -2.5, "lower_mark_eV": -4.7, "upper_mark_eV": -0.8}, "Co 3d": {"electrons_per_atom": 7.7, "centre_eV": -2.77, "lower_mark_eV": -4.7, "upper_mark_eV": -1.2}}, "states_at_the_fermi_level_per_eV_per_atom": 0.34, "mean_states_per_eV_per_atom_in_ranges_from_the_fermi_level": {"−1.5 to 0 eV": 1.17, "−0.3 to 0 eV": 0.45, "0 to 0.3 eV": 0.33, "0 to 1.5 eV": 0.63}, "shares_at_the_fermi_level_percent": {"Fe 3d": 65, "Co 3d": 14, "the rest": 21}, "states_at_the_fermi_level_per_eV_per_atom_of_its_element": {"Fe 3d": 0.3, "Co 3d": 0.2}}, "structure": {"cell": {"a": 8.516, "b": 4.018, "c": 5.696, "beta": 109.65}, "sites": [["Fe", "2a", 0, 0, 0], ["Fe", "2c", 0, 0, 0.5], ["Fe", "4i", 0.2501, 0, 0.3704], ["Fe", "4i", 0.4978, 0, 0.753], ["Co", "4i", 0.2496, 0, 0.875]], "relaxed_in": "r²SCAN", "starting_structure": "a calculated one from the Alexandria database"}, "ground_state": {"method": "r²SCAN", "program": "our DFT code", "energy_above_hull_meV_per_atom": 29, "magnetic_order": "ferromagnetic"}, "notes_on_the_results": {"notes": ["Within 1.5 eV of the Fermi level the density of states, per eV and atom and averaged over about 0.1 eV, is highest (1.79) at the lower end of that range. Within 1.5 eV of the Fermi level it is lowest (0.33) at +0.10 eV.", "The remaining notes are on the crystal's structure and ground state.", "Another structure of this formula, one from the Materials Project in space group P4/mmm, lies 23 meV per atom below the crystal."]}, "run_times": {"this_property": ["Our DFT code, r²SCAN single point with density of states (8 atoms, 700 k-points, 3,888-point k-mesh for the density of states, spin-polarised): 2.1 min on 16 vCPUs (Intel Xeon)."]}}